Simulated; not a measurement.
{"formula": "Y3CuAl3", "space_group": "C2/m", "property": "Bader charges", "method": {"name": "r²SCAN, with Bader's analysis of the density", "program": "our DFT code", "known_error": "In our tests on over 100 crystals, our DFT code's and VASP's mean charges of an element differed by 0.01 e in the median, and by about 0.3 e at most, in perchlorates, where our DFT code's match a calculation with all the electrons."}, "notes": ["Sites are numbered by element in the order of the structure's list, and are given only where an element's atoms differ by 0.05 e or more.", "A Bader charge is not an oxidation state: in a salt it's usually smaller, and in an alloy it also counts how the atoms share the space.", "Our own script averages the atoms' charges, and gives any maximum of the density on a bond between two like atoms of a non-metal or metalloid to those atoms.", "Electrons between the atoms, as in an electride, count as an atom's unless the density has a maximum there."], "caution": "The crystal's structure or ground state is in some doubt; see the notes after the results.", "structure": {"cell": {"a": 10.815, "b": 4.388, "c": 14.365, "beta": 110.54}, "sites": [["Y", "4i", 0.0304, 0, 0.3826], ["Y", "4i", 0.1015, 0, 0.9204], ["Y", "4i", 0.2483, 0, 0.2287], ["Cu", "4i", 0.2511, 0, 0.6016], ["Al", "4i", 0.3558, 0, 0.4597], ["Al", "4i", 0.3906, 0, 0.923], ["Al", "4i", 0.453, 0, 0.7602]], "relaxed_in": "r²SCAN", "starting_structure": "a calculated one from the Alexandria database"}, "values": {"mean_charges_e": {"Y": 1.52, "Cu": -1.82, "Al": -0.91}, "charges_of_unlike_sites_e": {"Y1": 1.56, "Y2": 1.49, "Y3": 1.51, "Al1": 0.04, "Al2": -1.56, "Al3": -1.21}, "mean_basin_volumes_Å3": {"Y": 18.1, "Cu": 25.3, "Al": 26.7}}, "ground_state": {"method": "r²SCAN", "program": "our DFT code", "energy_above_hull_meV_per_atom": 30, "magnetic_order": "ferromagnetic"}, "notes_on_the_results": {"notes": ["The remaining notes are on the crystal's structure and ground state.", "DFT often gives a metal weak moments that the real one lacks, so this one's may not be real."]}, "run_times": {"this_property": ["Our DFT code, r²SCAN single point with Bader charges (14 atoms, 288 k-points, spin-polarised): 69 s on 16 vCPUs (AMD EPYC)."]}}